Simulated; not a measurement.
{"title": "Electromigration barriers: the Rh vacancy on RhSi(111)", "crystal": {"formula": "RhSi", "structure": "B20", "space group": "P2_13 (198)", "r²SCAN conventional cell's edges in Å, and its angles": [4.683, 4.683, 4.683, 90.0, 90.0, 90.0]}, "face": "An ideal cut, bare and relaxed, with no search for a reconstruction or segregation. It has Si outermost. Of this plane's 3 ideal cuts it's the lowest in r²SCAN, at the exact composition. Those cuts are all between whole layers. A face with only part of its top layer wasn't among them, and can be lower.", "method": "Plane-wave PAW DFT, in a periodic slab of 90 atoms, 8.8 Å thick, with its lowest layers held, about 15 Å of vacuum and a dipole correction, at the perfect crystal's lattice at 0 K, with no spin–orbit coupling or zero-point energy. The learned potential PET-MAD proposed the starting structures, and gives none of the values. Structures and vibrations are r²SCAN's, without spin, with 0.25 eV of Gaussian smearing and k-points about 0.21 Å⁻¹ apart. Energies are single points on an interpolated mesh that is twice as fine, extrapolated from 0.15 eV of smearing to none, each with a search for lower electronic and magnetic states at 0.32 Å⁻¹. PBEsol and RPBE take those structures, scaled to their own volumes of the crystal. The smooth cutoff's middle is 450 eV in r²SCAN and 360 eV in the others.", "lab_check": "This method missed its lab check. The main method differed from 11 measured barriers of a metal's own adatom, on faces of Al, Cu, Ir, Rh and W, by 22% on average (9 too high), and gave no value for 1 more. Our limit for passing is 20%. Vacancies, formation energies and compounds' faces are unchecked.", "our_tests": "In r²SCAN, on pure metals, larger slabs moved 47 defects' easiest barriers on average by 5% of their mean size (0.29 eV at most, and 8 by over 10%), their formation energies by 10% (0.22 eV, and 22), and 39 activation energies by 4% (0.28 eV, and 7). Denser k-points moved barriers and activation energies by under 1% on average, and δD's prefactor by up to twofold. Compounds' faces weren't tested so. A search can miss a lower form or route. ", "about": "As this defect travels it carries 1 Rh atom the other way. A migration barrier is the highest saddle of the lowest route found on which the defect advances without end, over the lowest form that has the same atoms, which needn't lie on that route. How much it carries depends on its number too, so the activation energy adds its formation energy, with atoms taken from or given to the bulk. That is an effective energy at 300 °C, with the chemical potentials that the bulk's single defects set at the exact composition. δD is its number per area in equilibrium, with its vibrations' entropy, times its diffusion coefficient and an atom's volume, on a terrace with no steps or thermal expansion. Neither δD nor the activation energy is given where it forms for under 0.15 eV in this slab, since a face with so cheap a defect wouldn't stay as it was cut. Rates are from classical harmonic transition-state theory, with the forms in equilibrium with each other, and are poor for barriers under about 0.15 eV. All methods use r²SCAN's vibrations of all the free atoms, in which any mode under 0.8 THz counts as that, but for a saddle's unstable one. Diffusion is that of a walk on the listed hops. A hop with no prefactor of its own takes that of r²SCAN's limiting one, and a form with no vibrations of its own takes the entropy of r²SCAN's lowest. The walk's count of parallel paths can be threefold off. The temperatures stand for a working chip, an accelerated test and the hottest step in making its wiring, at zero pressure. The current's force isn't calculated here. Lengths are in Å, volumes in Å³, charges in e and moments in μB. Bader charges are rough, and are left out where the program found their basins unstable.", "search": {"about": "The potential tried hops of near atoms of either element into an empty site, and of two in a chain where one alone fell back. The defect had to stay within about 5 Å across, with at most three further misplaced atoms or empty sites, and no deeper than 1.6 Å. That width left out its displaced neighbours. A second search, from another seed, went on from the first. It sought no saddle over 7 eV. r²SCAN screened the likely hops by single points, and refined the lowest routes by climbing-image elastic bands.", "on the potential": {"forms": 119, "elastic bands": 581}, "in r²SCAN": {"single points": 32, "relaxations": 2, "elastic bands": 4}}, "supercell": [[9.9338, 5.7353, 0.0], [-9.9338, 5.7353, 0.0], [0.0, 0.0, 24.0]], "top layers of the clean face, in r²SCAN": {"Si": {"mean Bader charge": 0.69}, "Rh": {"mean Bader charge": -0.99}}, "forms, with energies over each method's lowest": [{"form": 1, "energy, eV": {"r²SCAN": 0.0, "PBEsol": 0.0, "RPBE": 0.0}, "in r²SCAN": {"parts": [{"part": "Rh vacancy", "site's depth under the top": 0.7, "neighbours": {"Si": "1 at 2.17, 1 at 2.24, 1 at 2.36, 1 at 2.41, 1 at 2.45, 1 at 2.63", "Rh": "1 at 2.73, 1 at 2.87"}, "neighbours in the perfect cell": {"Si": "1 at 2.35, 1 at 2.39, 1 at 2.45, 2 at 2.47, 1 at 2.58", "Rh": "2 at 2.85"}, "neighbours' mean Bader charges": {"Si": 0.58, "Rh": -0.89}}], "structure": {"elements, in order": "Si21Rh21Si24Rh23", "positions": [[-1.6556, 7.3948, 7.3397], [0.6093, 9.207, 7.3397], [1.0463, 6.3394, 7.3397], [-6.6226, 3.8235, 8.3348], [-4.9669, 5.483, 10.0434], [3.9206, 7.2953, 10.0434], [1.0463, 10.1629, 10.0434], [1.6556, 1.6595, 7.3397], [3.9206, 3.4717, 7.3397], [-5.5763, 6.3394, 7.3397], [6.6226, 3.8235, 8.3348], [8.2782, 5.483, 10.0434], [-2.7019, 7.2953, 10.0434], [4.3576, 4.4276, 10.0434], [4.9669, 7.3948, 7.3397], [-2.7019, 3.4717, 7.3397], [7.6689, 6.3394, 7.3397], [0.0, 3.8235, 8.3348], [1.6556, 5.483, 10.0434], [0.6093, 1.56, 10.0434], [-2.265, 4.4276, 10.0434], [-4.9669, 4.0346, 6.5], [2.6662, 8.0195, 6.5], [-7.6331, 5.1518, 6.5], [-3.3113, 5.7353, 8.1503], [1.6557, 7.8581, 9.2036], [-0.6451, 6.1077, 9.2036], [-1.0106, 8.9754, 9.2036], [-1.6557, 9.7699, 6.5], [-3.9563, 8.0195, 6.5], [5.612, 5.1518, 6.5], [0.0, 0.0, 8.1503], [-4.9669, 7.8581, 9.2036], [-7.2676, 6.1077, 9.2036], [2.3007, 3.2401, 9.2036], [1.6556, 4.0346, 6.5], [-0.645, 2.2842, 6.5], [-1.0106, 5.1518, 6.5], [3.3113, 5.7353, 8.1503], [-1.6556, 2.1228, 9.2036], [5.9775, 6.1077, 9.2036], [-4.3219, 3.2401, 9.2036], [0.0073, 7.6408, 11.0035], [1.6914, 9.3027, 12.7575], [-6.052, 5.4009, 12.7335], [4.3403, 8.2566, 12.8036], [-3.3126, 5.6869, 13.8368], [-1.8106, 7.3747, 15.2951], [0.7071, 9.37, 15.2819], [1.1412, 6.2203, 15.2715], [3.3087, 1.9167, 10.9969], [4.9898, 3.5827, 12.7661], [7.245, 5.3576, 12.7581], [-2.27, 8.243, 12.7691], [-0.0056, -0.0158, 13.8262], [1.4613, 1.6525, 15.268], [4.0222, 3.6586, 15.2705], [-5.5044, 6.1802, 15.1962], [-3.3148, 1.9152, 10.9755], [-1.644, 3.5789, 12.789], [0.5881, 5.3465, 12.7937], [1.0184, 2.5508, 12.768], [3.3299, 5.7665, 13.8574], [4.9489, 7.572, 15.2051], [-2.8238, 3.4979, 15.2178], [7.7839, 6.1607, 15.318], [-6.6282, 3.8207, 10.8405], [-1.6883, 5.8945, 11.8979], [-0.656, 9.9397, 11.9056], [2.3423, 7.0582, 11.8969], [0.0151, 7.6213, 13.395], [2.6239, 7.9953, 14.5983], [-7.6235, 5.2727, 14.5803], [6.6269, 3.8209, 10.8574], [-8.3026, 5.9207, 11.8931], [2.643, 4.2451, 11.9053], [-4.2902, 7.0736, 11.8908], [3.2933, 1.9493, 13.3834], [-1.527, 9.7015, 14.6137], [-4.0443, 7.903, 14.5826], [5.6146, 5.3164, 14.5873], [-0.0035, 3.8237, 10.8628], [4.9556, 5.9024, 11.9072], [-4.0524, 4.2587, 12.0117], [-0.9725, 1.3229, 11.9026], [-3.3245, 1.9263, 13.3348], [1.7714, 4.0132, 14.6113], [-0.766, 2.1766, 14.6017], [-1.0664, 5.235, 14.6297]]}}}, {"form": 2, "energy, eV": {"r²SCAN": 0.38, "PBEsol": 0.61, "RPBE": 0.33}, "in r²SCAN": {"parts": [{"part": "Rh vacancy", "site's depth under the top": 0.7}, {"part": "Rh vacancy", "site's depth under the top": 0.7}, {"part": "Rh adatom", "height over the top": 0.54, "straight beneath": "Si, 2.2 down", "neighbours": {"Si": "1 at 2.21, 1 at 2.31, 1 at 2.35, 1 at 2.42", "Rh": "1 at 2.85"}}], "the parts' distances from each other": [4.02, 2.53, 2.54]}}], "hops, with energies likewise": [{"hop": 1, "from form": 1, "to form": 2, "moves": ["Rh goes 2.49 Å, from Rh's site to off the sites"], "saddle, eV": {"r²SCAN": 1.33, "PBEsol": 1.62, "RPBE": 1.19}}, {"hop": 2, "from form": 1, "to form": 2, "moves": ["Rh goes 2.53 Å, from Rh's site to off the sites", "Si swings aside and back"], "saddle, eV": {"r²SCAN": 2.06, "PBEsol": 2.33, "RPBE": 1.86}, "r²SCAN Vineyard prefactor from form 1, THz": 230.0}, {"hop": 3, "from form": 1, "to form": 1, "moves": ["Rh goes 2.98 Å, from Rh's site to Rh's site"], "saddle, eV": {"r²SCAN": 2.08, "PBEsol": 2.23, "RPBE": 1.84}, "r²SCAN Vineyard prefactor from form 1, THz": 870.0}], "directions": {"in any direction": {"the hops in one period of r²SCAN's route, each in some orientation and sense": [3, 2, 1], "limiting hop": {"r²SCAN": 3, "PBEsol": 2, "RPBE": 2}, "migration barrier, eV": {"r²SCAN": 2.08, "PBEsol": 2.33, "RPBE": 1.86, "spread": "0.47 eV, or 23% of their mean size"}, "activation energy, with its formation, eV": {"r²SCAN": 3.81, "PBEsol": 4.08, "RPBE": 3.41, "spread": "0.68 eV, or 18% of their mean size"}, "rates": {"r²SCAN unstable mode, i THz": 2.4, "r²SCAN Vineyard prefactor from form 1, in the fixed cell, THz": 870.0, "prefactor in a method with another limiting hop or lowest form, from r²SCAN's vibrations of those, as used, THz": {"PBEsol": 230.0, "RPBE": 230.0}, "log10 of the passages over one such saddle each way, per second, over the number of defects in the lowest form": {"100 °C": {"r²SCAN": -13.1, "PBEsol": -17.2, "RPBE": -10.8, "spread": 6.4}, "300 °C": {"r²SCAN": -3.3, "PBEsol": -6.2, "RPBE": -2.0, "spread": 4.2}, "400 °C": {"r²SCAN": -0.6, "PBEsol": -3.1, "RPBE": 0.4, "spread": 3.5}}}, "log10 of the defect's own diffusion coefficient at 300 °C, in cm²/s": {"r²SCAN": -18.5, "PBEsol": -20.8, "RPBE": -16.8}, "log10 of δD, in cm³/s": {"100 °C": {"r²SCAN": -57.7, "PBEsol": -61.5, "RPBE": -52.4, "spread": 9.1}, "300 °C": {"r²SCAN": -39.8, "PBEsol": -42.3, "RPBE": -36.4, "spread": 5.9}, "400 °C": {"r²SCAN": -34.9, "PBEsol": -37.0, "RPBE": -32.0, "spread": 5.0}}, "limiting saddle, in r²SCAN": {"moving atoms": [{"element": "Rh", "off the straight line": 0.57, "neighbours": {"Si": "1 at 2.33, 2 at 2.43, 1 at 2.47, 1 at 2.58", "Rh": "1 at 2.67"}, "Bader charge": -0.96}], "structure": {"elements, in order": "Si21Rh21Si24Rh23", "positions": [[-1.6556, 7.3948, 7.3397], [0.6093, 9.207, 7.3397], [1.0463, 6.3394, 7.3397], [-6.6226, 3.8235, 8.3348], [-4.9669, 5.483, 10.0434], [3.9206, 7.2953, 10.0434], [1.0463, 10.1629, 10.0434], [1.6556, 1.6595, 7.3397], [3.9206, 3.4717, 7.3397], [-5.5763, 6.3394, 7.3397], [6.6226, 3.8235, 8.3348], [8.2782, 5.483, 10.0434], [-2.7019, 7.2953, 10.0434], [4.3576, 4.4276, 10.0434], [4.9669, 7.3948, 7.3397], [-2.7019, 3.4717, 7.3397], [7.6689, 6.3394, 7.3397], [0.0, 3.8235, 8.3348], [1.6556, 5.483, 10.0434], [0.6093, 1.56, 10.0434], [-2.265, 4.4276, 10.0434], [-4.9669, 4.0346, 6.5], [2.6662, 8.0195, 6.5], [-7.6331, 5.1518, 6.5], [-3.3113, 5.7353, 8.1503], [1.6557, 7.8581, 9.2036], [-0.6451, 6.1077, 9.2036], [-1.0106, 8.9754, 9.2036], [-1.6557, 9.7699, 6.5], [-3.9563, 8.0195, 6.5], [5.612, 5.1518, 6.5], [0.0, 0.0, 8.1503], [-4.9669, 7.8581, 9.2036], [-7.2676, 6.1077, 9.2036], [2.3007, 3.2401, 9.2036], [1.6556, 4.0346, 6.5], [-0.645, 2.2842, 6.5], [-1.0106, 5.1518, 6.5], [3.3113, 5.7353, 8.1503], [-1.6556, 2.1228, 9.2036], [5.9775, 6.1077, 9.2036], [-4.3219, 3.2401, 9.2036], [0.0155, 7.6575, 10.986], [1.8311, 9.2479, 13.0785], [-6.053, 5.4314, 12.795], [4.371, 8.3236, 12.8214], [-3.3344, 5.7845, 13.7695], [-1.7296, 7.385, 15.3385], [0.6041, 8.8704, 15.462], [0.5323, 6.2211, 15.5707], [3.2926, 1.9049, 10.9494], [5.0318, 3.5902, 12.7966], [7.2615, 5.3326, 12.7755], [-2.2718, 8.2413, 12.8068], [-0.0674, -0.0412, 13.7505], [1.838, 1.972, 15.3973], [3.9928, 3.5496, 15.3357], [-5.9917, 6.4002, 15.2573], [-3.3092, 1.9256, 10.9662], [-1.6865, 3.5232, 12.8085], [0.5498, 5.3605, 12.8483], [1.0445, 2.5465, 12.835], [3.4555, 5.6553, 13.7176], [5.0219, 7.6967, 15.2573], [-2.6564, 3.0907, 15.4541], [7.7404, 6.2279, 15.3509], [-6.6085, 3.8444, 10.8052], [-1.6801, 5.8973, 11.911], [-0.681, 9.957, 11.8739], [2.417, 7.1301, 11.9836], [0.0032, 7.6144, 13.3693], [2.4816, 7.3664, 14.9211], [-6.3143, 4.0315, 14.6372], [6.6257, 3.8074, 10.8782], [-8.3098, 5.7779, 12.0404], [2.6005, 4.2969, 11.897], [-4.2741, 7.0625, 11.8967], [3.2948, 1.9923, 13.2858], [-1.4769, 9.7403, 14.6359], [-4.0795, 7.8742, 14.6362], [5.6343, 5.2794, 14.5957], [-0.0121, 3.8147, 10.8957], [4.9604, 5.8908, 11.8644], [-4.0158, 4.2584, 11.9868], [-0.9447, 1.3234, 11.9036], [-3.3211, 1.8635, 13.3308], [1.7549, 4.2889, 14.6748], [-0.5054, 2.0867, 14.6525], [-1.3307, 5.01, 14.6643]]}}}}, "for reference, copper's vacancy on (111), calculated alike": {"migration barrier, eV": {"r²SCAN": 0.74, "PBEsol": 0.75, "RPBE": 0.63}, "activation energy, with its formation, eV": {"r²SCAN": 1.61, "PBEsol": 1.68, "RPBE": 1.35}}, "doubts": ["Some of these results are doubtful; see the notes after them."], "notes_on_the_results": {"doubts": ["The potential's search left paths untried or unsettled that might be lower.", "In r²SCAN the Rh adatom on (111) forms for under 0.15 eV, so in equilibrium this face wouldn't stay as it was cut."]}, "run_times": ["r²SCAN relaxation of the crystal, and its stresses in each functional, in the DFT code (8 atoms): 77 s on 16 vCPUs (AMD EPYC).", "r²SCAN relaxation of the clean face in the DFT code (30 atoms): 27 s on 16 vCPUs (AMD EPYC).", "r²SCAN relaxation, 3 runs (89 to 90 atoms): 9 to 14 s each on one H100.", "r²SCAN single point, with a search for lower electronic states, in the DFT code, 6 runs (89 to 90 atoms): 32 to 47 s each on one H100.", "PBEsol single point, with a search for lower electronic states, in the DFT code (90 atoms): 123 s on 16 vCPUs (AMD EPYC).", "RPBE single point, with a search for lower electronic states, in the DFT code (90 atoms): 145 s on 16 vCPUs (Intel Xeon).", "r²SCAN vibrations in the DFT code (90 atoms): 1,757 s on 16 vCPUs (Intel Xeon).", "search for forms and paths on a learned potential (89 atoms): 3,570 s on 16 vCPUs (Intel Xeon).", "r²SCAN single points on proposed structures in the DFT code, 11 runs (89 atoms): 11 to 31 s each on one H100.", "r²SCAN climbing-image elastic band in the DFT code, 4 runs (89 atoms): 31 to 84 s each on one H100.", "PBEsol single point, with a search for lower electronic states, in the DFT code, 5 runs (89 atoms): 14 to 19 s each on one H100.", "RPBE single point, with a search for lower electronic states, in the DFT code, 5 runs (89 atoms): 14 to 32 s each on one H100.", "r²SCAN vibrations, for some of the atoms, in the DFT code, 9 runs (89 atoms): 133 to 150 s each on one H100.", "search for forms and paths on a learned potential (89 atoms): 3,833 s on 32 vCPUs (AMD EPYC)."]}